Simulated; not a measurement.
{"formula": "Y2FeZn", "space_group": "P4/mmm", "property": "magnetocrystalline anisotropy and orbital moments", "method": {"name": "r²SCAN with spin–orbit coupling, in the projected form, by second variation, summed by tetrahedra", "program": "dft", "known_error": "On 20 ferromagnetic metals in our tests, given their measured structures and orders, it had the measured easy direction for 16 and the anisotropy constant within a factor of two for 10, but another order can reverse its sign. r²SCAN has no unique form for spins that can tilt. On 60 random magnets with small cells, in the DFT code but with smearing, older PAW data and coarser k-meshes, the spin–orbit part in its multicollinear form, which we trust less, differed from the projected form's by a median of 21%, and had the other sign for 6. In the projected form, second variation came within 10% of self-consistent runs for 56 of the 58 of those that had both."}, "notes": ["The anisotropy is for 0 K, and includes the dipolar energy. We haven't tested the orbital moments against measurements.", "The remaining notes are on the crystal's structure and ground state.", "r²SCAN puts the magnetic metals Cr, Fe and Co too low in energy beside many of their compounds, so one that has been made can seem unstable, most of all where that element is among its competing phases.", "r²SCAN can give a metal moments that are too large, or that the real one lacks, and can choose the wrong order."], "caution": "The crystal's structure or ground state is in some doubt; see the notes after the results.", "values": {"anisotropy_constant_MJ_per_m3": -0.42, "anisotropy_energy_meV_per_magnetic_atom": -0.23, "easy_plane_at_right_angles_to": "c", "direction_is_clear_of_the_k_point_error": true, "field_that_turns_it_out_of_the_plane_T": 4.8, "spin_magnetisation_T": 0.22, "orbital_moments_μB": {"spins along c": {"Y": -0.005, "Fe": 0.046}, "spins along a": {"Y": -0.004, "Fe": 0.063}}}, "structure": {"cell": {"a": 3.491, "c": 7.212}, "sites": [["Y", "2g", 0, 0, 0.2423], ["Fe", "1c", 0.5, 0.5, 0], ["Zn", "1d", 0.5, 0.5, 0.5]], "relaxed_in": "r²SCAN", "starting_structure": "a guess, made by putting other elements into a structure that a learned potential had relaxed, and scaling its cell"}, "ground_state": {"method": "r²SCAN", "program": "dft", "energy_above_hull_meV_per_atom": 139, "magnetic_order": "ferromagnetic", "kind_of_order_is_decided_in_this_method": false}, "notes_on_the_results": {"notes": ["Spin–orbit coupling is added to the collinear state by second variation. In r²SCAN the spin moments within atomic spheres are Y −0.21, Fe 2.73, Zn −0.05 μB.", "The spins lie in the plane at right angles to c. Along c they cost 0.230 meV per magnetic atom more, so K = −0.42 MJ/m³, to within about 0.12 from the k-points and how they are summed.", "In meV per magnetic atom, the energy along a less that along c is made of −0.328 from spin–orbit coupling in second variation with smearing, +0.131 from removing the smearing and −0.032 from the dipolar fields between the atoms (without a sample's shape). Half the change in each element's spin–orbit energy is Y +0.150, Fe −0.458, Zn −0.018. That splits what two elements cause together equally between them, and would add up to the first part if second order were exact.", "Orbital moments are means over a site's atoms, projected on orthogonalised (Löwdin) atomic orbitals, in second variation, and positive where parallel to the atom's spin.", "As a magnet it has no easy axis, and so no magnetic hardness.", "The dipolar part is summed over the spin density of the run without spin–orbit coupling. It leaves out each atom's field on itself, taking an atom to be all the points that lie nearest to it. With touching spheres as the atoms, it would be −0.031 meV per magnetic atom, in place of −0.032.", "In its projected form, r²SCAN sees the spin density only along the direction that is being tested, so a tilt of the spins away from that direction has no exchange field.", "The finest k-mesh has 11,664 points. The directions' energies are summed on it by tetrahedra, which have no smearing but converge more slowly with the k-mesh. The density, the spin and orbital moments and the elements' shares have a Gaussian smearing of 0.1 eV. The PAW data and the cutoff, of 561 eV, are the defaults of the DFT code.", "The remaining notes are on the crystal's structure and ground state.", "The magnetic order is undecided, since the lowest states are too close to rank with confidence."]}, "run_times": {"this_property": ["r²SCAN single point (4 atoms, 432 k-points, spin-polarised): 14 s on 4 vCPUs (Intel Xeon).", "NumPy and SciPy, dipolar sum over the spin density: 2 s on 4 vCPUs (Intel Xeon).", "r²SCAN single point with force-theorem magnetic anisotropy, continued from the converged state, 2 runs (4 atoms, 432 k-points, spin-polarised): 67 s (3,456-point k-mesh for the non-self-consistent bands) and 1.9 min (11,664-point k-mesh for the non-self-consistent bands) on 4 vCPUs (Intel Xeon).", "Together these used 13 vCPU-minutes."]}}